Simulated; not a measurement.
{"formula": "SnSb4O12", "space_group": "I4/mmm", "property": "elastic stiffness", "method": {"name": "r²SCAN, from the stresses under strains of about 1% with the atoms relaxed, at 0 K", "program": "dft", "known_error": "In our tests of r²SCAN on semiconductors and insulators without moments, the bulk modulus was typically 6% from the measured one (167 crystals), and the shear modulus 4%, mostly too high (57)."}, "notes": ["The constants are the independent ones, in Voigt's notation, with x along a and y in the plane of a and b.", "The first three moduli are a polycrystal's, as Hill's means of Reuss's and Voigt's bounds, and they give the sound speeds and the Debye temperature. The hydrostatic bulk modulus is a single crystal's, in the limit of zero pressure. The minimum conductivity is Cahill's estimate of what vibrations alone would carry in the same solid fully disordered, at high temperature, and isn't the crystal's.", "An elastically stable crystal can still have unstable vibrations.", "The values leave out spin–orbit coupling.", "The remaining notes are on the crystal's structure and ground state.", "The gap of an oxide of Zn, Cd, In or tetravalent Sn in r²SCAN is often half the real one."], "structure": {"cell": {"a": 7.697, "c": 7.314}, "sites": [["Sn", "2a", 0, 0, 0], ["Sb", "8f", 0.25, 0.25, 0.25], ["O", "8h", 0.3061, 0.3061, 0], ["O", "16n", 0, 0.2349, 0.1779]], "relaxed_in": "r²SCAN", "starting_structure": "a calculated one from the Alexandria database"}, "values": {"bulk_modulus_GPa": 163, "shear_modulus_GPa": 85.5, "young_modulus_GPa": 218, "poisson_ratio": 0.28, "elastically_stable": true, "elastic_constants_GPa": {"C11": 256, "C12": 171, "C13": 38.9, "C33": 466, "C44": 70.4, "C66": 98.6}, "density_g_per_cm3": 6.11, "hydrostatic_bulk_modulus_GPa": 163, "bulk_modulus_bounds_GPa": [163, 164], "shear_modulus_bounds_GPa": [74.5, 96.5], "universal_anisotropy_index": 1.5, "bulk_over_shear_modulus": 1.91, "young_moduli_along_x_y_z_GPa": [141, 141, 459], "linear_compressibilities_along_x_y_z_per_TPa": [2.18, 2.18, 1.78], "longitudinal_sound_speed_km_per_s": 6.73, "transverse_sound_speed_km_per_s": 3.74, "mean_sound_speed_km_per_s": 4.16, "debye_temperature_K": 531, "minimum_lattice_thermal_conductivity_W_per_m_K": 1.4}, "ground_state": {"method": "r²SCAN", "program": "dft", "energy_above_hull_meV_per_atom": 96, "magnetic_order": "none"}, "run_times": {"this_property": ["r²SCAN relaxation in a fixed cell for the elastic constants, 5 runs (17 atoms, 5×5×5 k-mesh): from 9 s (4 steps) to 14 s (5 steps) on 16 vCPUs (AMD EPYC), summing to 52 s."]}}